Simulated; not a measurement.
{"material": "amorphous Sn₅₅Al₃₈Ge₇ oxide", "family": "amorphous oxide semiconductors", "design": {"base": "Sn", "second": "Al", "second_percent": 38, "third": "Ge", "third_percent": 7, "fourth": null, "fourth_percent": 0}, "nominal_atomic_percent": {"Al": 13.52, "Ge": 2.49, "O": 64.41, "Sn": 19.57}, "method": "One cell of this glass, which learned potentials quenched from the melt and DFT then relaxed. One cell's values scatter about the glass's. Springs kept the hot anions from pairing. So fast a quench leaves more disorder than a real glass has, and the composition may really crystallise or unmix. VASP then calculated the cells in r²SCAN+rVV10 at one k-point, without spin. A cell counts as relaxed if no force is over 0.15 eV/Å. A learned potential proposes how the ions follow a strain or a field, and directions in which it slides are pinned. That can leave one cell's modulus a fifth too high. The moduli are Voigt's averages, an upper bound. Neighbours are counted within 1.32 times the cation's usual distance to its three nearest anions, and their means are over the cations. The mean bond length averages each kind of bond's median. The formation energy is from the elements' crystals and molecules, whose runs had their own cutoff and k-meshes, with no correction. The electrons' responses are plain r²SCAN's. The spectrum is of independent electrons on a finer mesh, with the empty bands raised by HSE06's shift. Tauc's line is fitted where α is 30,000 to 200,000 per cm, and no gap is given where it ends well below the cells' lowest transitions. The index is at 633 nm, from ε∞ in a finite field, with that spectrum's dispersion.", "check_against_measurements": {"summary": "Against measurements on dense films and bulk glasses of oxides and oxynitrides, this method's mean error, and its root-mean-square error in a change, were: density 1% low and 5% (45 cases); Young's modulus 18% low and 21% (29 cases); index 1% high and 3% (34 cases); dielectric constant κ 3% low and 37% (76 cases); Tauc gap 13% low and 23% (31 cases, and 1 with no value). Over amorphous materials of all sorts, they were 1% high and 2% for 50 bond lengths, and 1% high and 13% for 53 coordination numbers. No formation energy or thermal conductivity was compared.", "properties": {"density": {"bar": "met", "least_change_taken_as_resolved": "12%"}, "Young's modulus": {"bar": "missed, with an error in a change of 21% (23% among films), against a bar of 11% and 64% for predicting no change", "least_change_taken_as_resolved": "26%"}, "refractive index": {"bar": "missed, with an error in a change of 4.1% among films, against a bar of 3.5% and 19% for predicting no change", "least_change_taken_as_resolved": "7%"}, "dielectric constant κ": {"bar": "missed, with an error in a change of 37% (45% among films), against a bar of 15% and 90% for predicting no change", "least_change_taken_as_resolved": "57%"}, "mean bond length": {"bar": "missed, with an error in a change of 2.7% among films, against a bar of 2% and 22% for predicting no change", "least_change_taken_as_resolved": "4%"}, "mean coordination number": {"bar": "missed, with an error in a change of 13% (15% among films), against a bar of 10% and 69% for predicting no change", "least_change_taken_as_resolved": "17%"}}}, "atoms_in_the_cell": {"Al": 14, "Ge": 3, "O": 67, "Sn": 20}, "density_g_per_cm3": 5.472, "youngs_modulus_gpa": 151.329, "mean_coordination": 5.486, "mean_bond_length_angstrom": 1.976, "formation_energy_ev_per_atom": -2.228, "bulk_modulus_gpa": 131.347, "shear_modulus_gpa": 57.848, "failures": [], "structure_from_the_learned_potential": {"cubic_cell_side_angstrom": 10.712, "positions_angstrom": {"Al": [[5.39, 6.058, 9.05], [0.751, 5.586, 4.587], [7.555, 8.893, 5.544], [5.119, 0.437, 6.674], [8.865, 9.793, 8.569], [1.914, 9.87, 1.376], [1.065, 6.433, 9.065], [10.439, 4.864, 7.25], [0.021, 2.514, 5.135], [1.725, 8.242, 6.494], [4.93, 3.343, 10.419], [9.688, 3.031, 0.88], [1.246, 2.16, 1.881], [9.951, 8.275, 0.164]], "Ge": [[7.577, 2.446, 5.258], [3.149, 1.045, 3.878], [3.632, 8.617, 3.773]], "O": [[6.073, 8.9, 1.76], [8.191, 3.817, 1.655], [6.368, 2.646, 9.648], [7.682, 10.131, 4.116], [7.823, 0.612, 8.375], [4.741, 7.367, 3.538], [3.333, 5.604, 1.831], [6.892, 5.258, 8.463], [4.729, 1.579, 8.002], [6.566, 7.274, 5.769], [5.273, 4.752, 3.457], [2.32, 8.75, 2.66], [1.665, 3.76, 2.489], [0.011, 1.646, 6.643], [1.474, 5.559, 7.446], [8.167, 3.08, 6.987], [3.497, 2.287, 10.425], [5.895, 1.62, 1.302], [6.283, 1.735, 6.189], [0.089, 4.204, 5.535], [5.295, 6.873, 0.024], [6.315, 7.749, 8.631], [4.334, 10.326, 3.492], [8.258, 7.012, 10.54], [9.169, 1.811, 4.679], [8.906, 2.191, 10.26], [2.821, 9.853, 10.532], [0.386, 9.7, 0.507], [1.126, 6.431, 3.026], [5.008, 4.143, 6.326], [4.525, 4.447, 9.067], [0.789, 7.131, 0.035], [8.926, 5.756, 6.538], [4.067, 2.421, 3.382], [6.0, 9.728, 6.012], [8.208, 9.614, 10.272], [0.738, 2.461, 0.244], [10.248, 0.202, 8.766], [4.214, 6.56, 7.705], [2.216, 0.737, 2.261], [7.466, 4.033, 4.484], [2.523, 5.081, 5.012], [0.02, 9.889, 3.585], [5.541, 4.348, 0.995], [9.627, 5.729, 3.679], [6.79, 1.762, 3.687], [2.061, 0.856, 8.754], [0.705, 7.275, 5.377], [4.228, 9.843, 7.8], [5.723, 10.388, 10.186], [3.306, 8.365, 5.542], [1.924, 4.99, 9.986], [10.083, 5.952, 8.664], [8.053, 0.355, 1.639], [8.348, 8.734, 7.223], [1.574, 1.76, 4.619], [10.656, 3.476, 8.453], [7.165, 6.284, 2.7], [8.719, 7.892, 4.654], [10.255, 1.98, 2.33], [10.299, 4.762, 0.904], [1.269, 9.894, 6.823], [1.812, 7.926, 8.285], [2.452, 3.01, 7.434], [3.592, 0.717, 5.634], [10.074, 8.495, 9.099], [9.562, 7.765, 1.834]], "Sn": [[5.263, 6.261, 1.959], [1.792, 3.043, 9.378], [1.422, 5.601, 1.194], [5.052, 8.183, 6.906], [7.899, 5.999, 4.798], [9.26, 0.391, 3.19], [6.282, 10.686, 2.647], [6.575, 8.491, 10.59], [6.112, 3.281, 7.742], [10.434, 7.92, 3.638], [3.371, 4.288, 3.425], [6.435, 3.321, 2.508], [1.095, 9.688, 9.139], [9.395, 1.943, 8.236], [1.921, 1.069, 6.726], [3.291, 4.825, 6.969], [7.306, 0.968, 10.43], [8.785, 5.846, 1.645], [4.001, 0.408, 9.473], [8.299, 6.768, 8.218]]}}, "structure_relaxed_by_dft": {"cubic_cell_side_angstrom": 10.704, "positions_angstrom": {"Al": [[5.381, 6.056, 9.043], [0.735, 5.579, 4.58], [7.557, 8.892, 5.533], [5.114, 0.438, 6.666], [8.857, 9.786, 8.56], [1.904, 9.864, 1.375], [1.062, 6.427, 9.06], [10.432, 4.854, 7.25], [0.025, 2.51, 5.134], [1.722, 8.23, 6.491], [4.925, 3.347, 10.418], [9.678, 3.031, 0.878], [1.246, 2.16, 1.874], [9.931, 8.278, 0.164]], "Ge": [[7.574, 2.446, 5.258], [3.151, 1.048, 3.873], [3.623, 8.615, 3.774]], "O": [[6.074, 8.891, 1.758], [8.179, 3.806, 1.659], [6.359, 2.641, 9.647], [7.683, 10.122, 4.115], [7.818, 0.61, 8.374], [4.732, 7.364, 3.534], [3.331, 5.621, 1.823], [6.886, 5.254, 8.454], [4.725, 1.573, 8.0], [6.565, 7.267, 5.762], [5.271, 4.76, 3.459], [2.296, 8.75, 2.672], [1.671, 3.757, 2.477], [0.007, 1.637, 6.638], [1.47, 5.553, 7.444], [8.174, 3.075, 6.988], [3.496, 2.29, 10.42], [5.885, 1.607, 1.3], [6.276, 1.737, 6.19], [0.088, 4.198, 5.539], [5.295, 6.87, 0.02], [6.31, 7.742, 8.623], [4.337, 10.319, 3.482], [8.249, 7.009, 10.54], [9.167, 1.808, 4.674], [8.896, 2.197, 10.248], [2.821, 9.84, 10.532], [0.376, 9.7, 0.505], [1.123, 6.427, 3.022], [5.005, 4.137, 6.317], [4.521, 4.446, 9.062], [0.783, 7.132, 0.035], [8.926, 5.751, 6.536], [4.069, 2.431, 3.375], [5.995, 9.722, 6.001], [8.21, 9.601, 10.266], [0.736, 2.462, 0.238], [10.242, 0.2, 8.766], [4.211, 6.554, 7.693], [2.217, 0.738, 2.251], [7.458, 4.033, 4.486], [2.513, 5.075, 5.006], [0.029, 9.896, 3.568], [5.537, 4.348, 0.997], [9.62, 5.705, 3.673], [6.784, 1.756, 3.691], [2.058, 0.852, 8.753], [0.705, 7.268, 5.374], [4.226, 9.833, 7.799], [5.724, 10.37, 10.173], [3.3, 8.355, 5.542], [1.919, 4.99, 9.982], [10.073, 5.932, 8.672], [8.054, 0.342, 1.633], [8.335, 8.729, 7.217], [1.571, 1.763, 4.606], [10.66, 3.467, 8.448], [7.16, 6.283, 2.696], [8.729, 7.888, 4.65], [10.247, 1.978, 2.32], [10.29, 4.757, 0.903], [1.269, 9.884, 6.81], [1.808, 7.918, 8.284], [2.456, 3.007, 7.424], [3.59, 0.715, 5.629], [10.06, 8.481, 9.085], [9.554, 7.761, 1.835]], "Sn": [[5.26, 6.264, 1.956], [1.8, 3.043, 9.371], [1.42, 5.602, 1.193], [5.054, 8.18, 6.904], [7.898, 5.995, 4.793], [9.254, 0.399, 3.187], [6.282, 10.678, 2.65], [6.573, 8.484, 10.58], [6.114, 3.278, 7.74], [10.443, 7.926, 3.63], [3.37, 4.299, 3.418], [6.419, 3.315, 2.514], [1.095, 9.677, 9.135], [9.396, 1.938, 8.235], [1.921, 1.067, 6.724], [3.286, 4.823, 6.956], [7.302, 0.969, 10.429], [8.776, 5.84, 1.643], [4.0, 0.405, 9.471], [8.301, 6.765, 8.214]]}}, "run_times": ["melt and quench on the learned potential PET-MAD-S 1.6 (with VASP's single points, to correct its pressure), 6 runs (101 to 104 atoms): 2,499 to 4,448 s each on 16 vCPUs (AMD EPYC, Intel Xeon).", "r²SCAN+rVV10 relaxation in VASP, 6 runs (101 to 104 atoms): 526 to 1,012 s each on 16 vCPUs (AMD EPYC, Intel Xeon).", "r²SCAN response to a field in VASP, 4 runs (101 to 104 atoms): 1,875 to 2,525 s each on 16 vCPUs (AMD EPYC).", "r²SCAN+rVV10 force constants in VASP, 4 runs (101 to 104 atoms): 1,171 to 1,343 s each on 16 vCPUs (AMD EPYC, Intel Xeon).", "r²SCAN+rVV10 elastic constants in VASP, 6 runs (101 to 104 atoms): 1,706 to 3,815 s each on 16 vCPUs (AMD EPYC, Intel Xeon).", "HSE06 levels in VASP, 4 runs (101 to 104 atoms): 235 to 419 s each on 16 vCPUs (AMD EPYC).", "r²SCAN optical spectrum in VASP, 4 runs (101 to 104 atoms): 1,195 to 1,978 s each on 16 vCPUs (AMD EPYC, Intel Xeon)."]}